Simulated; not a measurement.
{"formula": "YPd2Sb", "space_group": "Fm-3m", "property": "surface energy and work function", "of": {"face": "(1 1 1)", "terminations": ["Sb, with Pd at 0.98 Å beneath it as cut", "Pd, with Y at 0.98 Å beneath it as cut"]}, "method": {"name": "r²SCAN on a slab", "program": "dft"}, "notes": ["The cut breaks 20.1 Pd–Sb (2.93 Å), 15.1 Y–Sb (3.39 Å) and 10.1 Y–Pd (2.93 Å) bonds per nm², besides 15.1 Pd–Pd (3.39 Å) contacts, for the two new faces together.", "The slab's two sides differ, so its energy and stress are their means, and any pair of numbers is in the order of the terminations.", "The slab is bare and stoichiometric. A learned potential (PET-OMat) chose its cut and starting positions, from which r²SCAN relaxed it, with its middle held.", "The values leave out spin–orbit coupling."], "caution": "Some of these results are doubtful; see the notes after them.", "structure": {"cell": {"a": 6.773}, "sites": [["Y", "4a", 0, 0, 0], ["Pd", "8c", 0.25, 0.25, 0.25], ["Sb", "4b", 0.5, 0.5, 0.5]], "relaxed_in": "r²SCAN", "starting_structure": "a calculated one from the Materials Cloud three-dimensional crystals database, as copied in the data set Massive Atomic Diversity", "slab": {"atoms": 16, "thickness_A": 15.6, "surface_cell": {"a": 4.79, "b": 4.79, "gamma": 120.0}}}, "values": {"mean_surface_energy_J_per_m2": null, "work_function_eV": null}, "ground_state": {"method": "r²SCAN", "program": "dft", "energy_above_hull_meV_per_atom": 120, "magnetic_order": "none"}, "notes_on_the_results": {"notes": ["More than 3.5 Å below the face, neighbouring atoms move 1.0 Å against each other as the slab relaxes, so it may no longer be a piece of this crystal. So its figures are unreliable, and none is given as a value."], "on_the_method": {"known_error": "None applies, since it gives no value."}}, "run_times": {"this_property": ["The learned potential PET-OMat, first guess at the structure, which DFT may not use (4 atoms): 12 s on 4 vCPUs (Intel Xeon).", "The learned potential PET-OMat, screening and relaxations of candidate slabs, 3 runs (at most 112 atoms): from 56 s (1 face) to 1.7 min (8 faces) on 16 vCPUs, summing to 3.8 min.", "r²SCAN relaxation in a fixed cell, 5 runs (cell with vacuum): from 19 s (16 atoms, 64 k-points, 6 steps) to 61 s (40 atoms, 32 k-points, 5 steps) on 16 vCPUs (AMD EPYC), summing to 3.1 min.", "r²SCAN single point, 7 runs: from 16 s (16 atoms, 144 k-points, cell with vacuum) to 64 s (40 atoms, 72 k-points, cell with vacuum) on 16 vCPUs (AMD EPYC), summing to 3.9 min.", "r²SCAN single point, 3 runs (4 atoms): from 28 s (2,448 k-points) to 54 s (2,688 k-points) on 4 vCPUs (AMD EPYC), summing to 1.9 min.", "Together these used 3.0 vCPU-hours.", "These runs were for 5 cuts of its faces together."]}}